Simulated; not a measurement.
{"formula": "TiRhPtIn", "space_group": "I-4m2", "property": "Bader charges", "method": {"name": "r²SCAN, with Bader's analysis of the density", "program": "our DFT code", "known_error": "In our tests on over 100 crystals, our DFT code's and VASP's mean charges of an element differed by 0.01 e in the median, and by about 0.3 e at most, in perchlorates, where our DFT code's match a calculation with all the electrons."}, "notes": ["A Bader charge is not an oxidation state: in a salt it's usually smaller, and in an alloy it also counts how the atoms share the space.", "Our own script averages the atoms' charges, and gives any maximum of the density on a bond between two like atoms of a non-metal or metalloid to those atoms.", "Electrons between the atoms, as in an electride, count as an atom's unless the density has a maximum there.", "The values leave out spin–orbit coupling."], "structure": {"cell": {"a": 4.113, "c": 7.495}, "sites": [["Ti", "2a", 0, 0, 0], ["Rh", "2c", 0, 0.5, 0.25], ["Pt", "2d", 0, 0.5, 0.75], ["In", "2b", 0, 0, 0.5]], "relaxed_in": "r²SCAN", "starting_structure": "a calculated one from the Alexandria database"}, "values": {"mean_charges_e": {"Ti": 1.51, "Rh": -0.78, "Pt": -1.27, "In": 0.54}, "mean_basin_volumes_Å3": {"Ti": 9.7, "Rh": 18.0, "Pt": 20.8, "In": 14.9}}, "ground_state": {"method": "r²SCAN", "program": "our DFT code", "energy_above_hull_meV_per_atom": 25, "magnetic_order": "none"}, "run_times": {"this_property": ["Our DFT code, r²SCAN single point with Bader charges (4 atoms, 3,456 k-points): 31 s on 4 vCPUs (AMD EPYC)."]}}